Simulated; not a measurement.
{"formula": "EuFe4Sb12", "space_group": "Im-3", "property": "orbital make-up of the electronic states", "method": {"name": "r²SCAN, with Löwdin's projections of the states", "program": "our DFT code", "known_error": "In our tests on 61 crystals, our DFT code and VASP agreed within 0.05 eV on a centre and 1 point on a share nine times in ten, but another choice of orbitals often changes a share by 10 to 60% of itself, and typically moves a centre by 0.1 eV, or by 0.3 for an early metal's d and 0.7 for a metal's p."}, "notes": ["Our DFT code projects the states on free atoms' orbitals, made orthogonal by Löwdin's method, and our own script averages over energy, so counts and shares are approximate.", "A shell's centre is the mean energy of the middle 80% of its filled states, over all its element's atoms, and its marks are the means around their 10% and 90% points. Its count includes its share of the bonds, so a formally empty shell has one too.", "Energies are from the Fermi level, and states are counted down to −12 eV, or −17 for Eu 5d, Sb 5s and Sb 5p. A shell may have gaps between its marks, so its centre is a mean and needn't be a level. Weight in a distant band can pull a mark far out, and the centre too.", "Densities of states are of both spins, and are converged to about 5%, except beside narrow peaks and in dips. Those at the Fermi level are averaged over about 0.1 eV, so beside a steep edge they take in its tail.", "The rest of the states lies in shells that aren't named, such as most elements' outer s, or in no orbital, as between the atoms. Most metals' empty p shells aren't projected on, so their neighbours' counts and shares take in part of that weight.", "The d shell of Eu is wide enough to take in part of the neighbours' states, so its weight in the filled states and at the Fermi level can be too high.", "These states are calculated without spin–orbit coupling, which would split Eu 4f and Sb 5p.", "The remaining notes are on the crystal's structure and ground state.", "r²SCAN puts Eu's filled 4f levels too high, which narrows the gap of a compound of divalent Eu or closes it, and its volume can be 5% too small. r²SCAN puts the magnetic metals Cr, Fe and Co too low in energy beside many of their compounds, so one that has been made can seem unstable, most of all where that element is among its competing phases.", "r²SCAN can give a metal moments that are too large, or that the real one lacks, and can choose the wrong order."], "caution": "The crystal's structure or ground state is in some doubt; see the notes after the results.", "values": {"filled_shells": {"Eu 5d": {"electrons_per_atom": 1.8, "centre_eV": null, "lower_mark_eV": null, "upper_mark_eV": -0.7}, "Eu 4f": {"electrons_per_atom": 6.9, "centre_eV": -0.44, "lower_mark_eV": -0.6, "upper_mark_eV": -0.3}, "Fe 3d": {"electrons_per_atom": 7.0, "centre_eV": -1.75, "lower_mark_eV": -3.5, "upper_mark_eV": -0.4}, "Sb 5s": {"electrons_per_atom": 1.7, "centre_eV": -9.35, "lower_mark_eV": -11.6, "upper_mark_eV": -5.0}, "Sb 5p": {"electrons_per_atom": 3.3, "centre_eV": -3.13, "lower_mark_eV": -7.1, "upper_mark_eV": -0.9}}, "states_at_the_fermi_level_per_eV_per_atom": 0.33, "mean_states_per_eV_per_atom_in_ranges_from_the_fermi_level": {"−1.5 to 0 eV": 1.11, "−0.3 to 0 eV": 0.66, "0 to 0.3 eV": 0.23, "0 to 1.5 eV": 0.45}, "shares_at_the_fermi_level_percent": {"Fe 3d": 47, "Sb 5p": 31, "Eu 4f": 8, "Sb 5s": 4, "Eu 5d": 4, "the rest": 5}, "states_at_the_fermi_level_per_eV_per_atom_of_its_element": {"Eu 5d": 0.23, "Eu 4f": 0.45, "Fe 3d": 0.67, "Sb 5s": 0.019, "Sb 5p": 0.15}}, "structure": {"cell": {"a": 9.2}, "sites": [["Eu", "2a", 0, 0, 0], ["Fe", "8c", 0.25, 0.25, 0.25], ["Sb", "24g", 0, 0.1604, 0.3368]], "relaxed_in": "r²SCAN", "starting_structure": "a calculated one from the Open Quantum Materials Database"}, "ground_state": {"method": "r²SCAN", "program": "our DFT code", "energy_above_hull_meV_per_atom": 40, "magnetic_order": "antiferromagnetic", "kind_of_order_is_decided_in_this_method": false}, "notes_on_the_results": {"notes": ["Part of Eu 5d lies far down, among the s bands, which pull its lower mark down to −10.3 eV, and can pull its centre too, which comes out at −4.27 eV, so neither is given as a value.", "Within 1.5 eV of the Fermi level the density of states, per eV and atom and averaged over about 0.1 eV, is highest (2.39) at −0.45 eV. It stays above half of that from −0.58 to −0.28 eV. Within 1.5 eV of the Fermi level it is lowest (0.14) at +0.55 eV.", "The remaining notes are on the crystal's structure and ground state.", "The magnetic order is undecided, since the lowest states are too close to rank with confidence."]}, "run_times": {"this_property": ["Our DFT code, r²SCAN single point with density of states (34 atoms, 4×4×4 k-mesh, 7×7×7 k-mesh for the density of states, spin-polarised): 3.2 min on 16 vCPUs (AMD EPYC)."]}}